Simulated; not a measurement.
{"formula": "NbCoRu2", "space_group": "Amm2", "property": "magnetic ground state among collinear orders", "method": {"name": "r²SCAN", "program": "dft", "known_error": "On metals of V to Ni other than oxides and halides in our tests, it told rightly whether a magnet has a net moment or is an antiferromagnet in 82 of 96, made strong magnets' net moments 14% too large on average, and gave moments to 13 of 22 that have no magnetic order. Its competing phases and elements may have used any of our builds. Put on one zero, their energies agreed within 0.13 meV per atom in nine of ten, but about one magnetic run in fifty ended in another state."}, "notes": ["The moments are spins alone, and a site's is that within a sphere whose radius is about 0.4 of its atom's shortest bond.", "A label such as Ru3 counts that element's sites, in the structure's order.", "r²SCAN puts the magnetic metals Cr, Fe and Co too low in energy beside many of their compounds, so one that has been made can seem unstable, most of all where that element is among its competing phases.", "Plain r²SCAN's moments in the antiferromagnetic metals that we tested were about right where the measured ones are large, but 1 to 2 μB too high where those are about 2 μB or less. Plain r²SCAN also gives moments, small or large, to many metals that have no magnetic order."], "caution": "Some of these results are doubtful; see the notes after them.", "structure": {"cell": {"a": 4.328, "b": 5.493, "c": 9.363}, "sites": [["Nb", "2a", 0, 0, 0], ["Nb", "2b", 0.5, 0, 0.3272], ["Co", "4d", 0, 0.241, 0.7536], ["Ru", "2a", 0, 0, 0.5019], ["Ru", "2b", 0.5, 0, 0.8256], ["Ru", "4e", 0.5, 0.2453, 0.5845]], "relaxed_in": "r²SCAN", "starting_structure": "a calculated one, made by putting other elements into a structure from the Materials Project or the Crystallography Open Database and relaxing it with the learned potential PET-OMat"}, "values": {"magnetic_order": "antiferromagnetic", "kind_of_order_is_decided_in_this_method": true, "net_moment_μB_per_formula_unit": 0.0, "site_moments_μB": {"Co": [1.55, -1.55], "Ru3": [0.14, -0.14]}, "list_of_orders": [{"order": "the ground state's order (spins opposed in all of the Co–Co pairs at 2.67 Å, all at 2.88 Å, none at 4.32 Å and none at 4.65 Å)", "energy_meV_per_magnetic_atom": -37}, {"order": "spins opposed in all of the Co–Co pairs at 2.67 Å, none at 2.88 Å, none at 4.32 Å and half at 4.65 Å", "energy_meV_per_magnetic_atom": -32}, {"order": "spins opposed in all of the Co–Co pairs at 2.67 Å, all at 2.88 Å, none at 4.32 Å and half at 4.65 Å", "energy_meV_per_magnetic_atom": -31}, {"order": "spins opposed in all of the Co–Co pairs at 2.67 Å, all at 2.88 Å, none at 4.32 Å and all at 4.65 Å", "energy_meV_per_magnetic_atom": -20}, {"order": "parallel spins", "energy_meV_per_magnetic_atom": 0}]}, "ground_state": {"method": "r²SCAN", "program": "dft", "energy_above_hull_meV_per_atom": 112}, "notes_on_the_results": {"notes": ["By their coarse meshes of k-points, the list's energies can be several meV off.", "Spins are opposed in all of the Co–Co pairs at 2.65 Å and in all at 2.84 Å. The spins form alternating (010) layers, 2.7 Å apart.", "This is the lowest state found from 15 collinear starts. The list's distances and energies, per Co, are from rougher runs with fewer k-points, on the structure relaxed from parallel spins. With the two compared states relaxed and with the full k-points, this state lies 43 meV per Co below parallel spins. The list leaves out further states, from −12.4 up."]}}